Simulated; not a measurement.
{"formula": "Na2LiCdCl5", "space_group": "Cmc2_1", "property": "refractive index and optical absorption", "method": {"name": "r²SCAN by independent particles, moved to HSE06's gap, without excitons, local fields, phonons or spin–orbit coupling", "program": "dft", "known_error": "In our tests on 54 crystals with direct gaps over 1.2 eV, it missed the refractive index measured below the gap by 3% on average, while Abbe numbers were about a quarter too high, and absorption near the edge was often only half the measured."}, "notes": ["The onsets rest on HSE06's gap, which is too narrow in such halides, and leave out excitons, which lower a real edge and so take back part of that error. In our tests on five, that gap lay from 1.5 eV under the measured edge of absorption to 0.3 above it.", "The remaining notes are on the crystal's structure and ground state.", "The gap of a halide in r²SCAN is typically 25 to 35% too narrow, by our tests."], "caution": "The crystal's structure or ground state is in some doubt; see the notes after the results.", "values": {"refractive_index_at_long_wavelengths": 1.69, "electronic_permittivity": 2.84, "refractive_index_at_589_nm": 1.71, "refractive_index_at_589_nm_by_polarisation": {"along a": 1.71, "along b": 1.72, "along c": 1.7}, "birefringence_at_long_wavelengths": 0.016, "birefringence_at_589_nm": 0.017, "abbe_number": 41, "onset_of_direct_absorption_at_1_per_μm_eV": 5.49, "onset_above_band_gap_eV": 0.35, "onset_of_direct_absorption_at_10_per_μm_eV": 5.91, "direct_absorption_at_589_nm_per_μm": 0, "efficiency_of_an_ideal_solar_cell_0.5_μm_thick_by_direct_absorption_percent": 0.0}, "structure": {"cell": {"a": 3.884, "b": 16.345, "c": 12.954}, "sites": [["Na", "4a", 0, 0.0807, 0], ["Na", "4a", 0, 0.1237, 0.3309], ["Li", "4a", 0, 0.4389, 0.2226], ["Cd", "4a", 0, 0.2228, 0.6199], ["Cl", "4a", 0, 0.0635, 0.6199], ["Cl", "4a", 0, 0.2668, 0.981], ["Cl", "4a", 0, 0.2913, 0.2603], ["Cl", "4a", 0, 0.3781, 0.6518], ["Cl", "4a", 0, 0.5012, 0.3824]], "relaxed_in": "r²SCAN", "starting_structure": "a calculated one from the Alexandria database"}, "ground_state": {"method": "r²SCAN", "program": "dft", "energy_above_hull_meV_per_atom": 31, "magnetic_order": "none"}, "notes_on_the_results": {"notes": ["Every transition is moved up by 0.71 eV, which makes the least direct gap 5.28 eV, as in HSE06. The band gap in HSE06 is 5.14 eV, and without phonons nothing is absorbed between the two.", "The transition across r²SCAN's least direct gap, at Γ, is forbidden or nearly so: its Kane energy 2|p|²/m is under 0.01 eV. The first transition at that point whose mean Kane energy is 1 eV or more lies 0.19 eV higher.", "Some polarisation reaches 1 per μm at 5.45 eV, and at 5.61 eV all of them do, a spread of 0.15 eV. By axis, it is first reached at 5.53 eV along a, 5.61 eV along b and 5.45 eV along c.", "Up to 12 eV, the mean ε₂, smoothed by 0.1 eV, has peaks of 1.4 at 6.6 eV, 3.7 at 8.7 eV and 4.4 at 11.0 eV.", "The remaining notes are on the crystal's structure and ground state.", "The crystal's relaxation moved far from the starting structure."]}, "run_times": {"this_property": ["HSE06 single point with band energies (18 atoms, 20 k-points, bands at 6 k-points): 36 s on 16 vCPUs (Intel Xeon).", "r²SCAN single point with independent-particle optics (18 atoms, 81 k-points, 153 bands, k·p interpolation between the k-points): 2.0 min on 4 vCPUs (Intel Xeon).", "r²SCAN single point with independent-particle optics (18 atoms, 81 k-points, 1 k-point for the optics, 44 empty bands): 72 s on 4 vCPUs (Intel Xeon).", "Together these used 22 vCPU-minutes."]}}